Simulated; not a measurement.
{"subject": "A step of wet etching: the Si–C bond of Si(OH)F₂–CH₃, attacked in water by H₂SO₅, as an oxidant, with 3 further water molecules", "context": "The cluster is a free molecule that stands for one site of a low-k organosilicate, with no lattice to hold it. The etchant is met in sulfuric acid with H₂O₂. Clusters and etchants are crossed systematically, so this needn't be a workable etch, and one step's rate isn't a film's etch rate.", "cluster_smiles": "O[Si:1](F)(F)[CH3:2]", "etchant_smiles": "[OH:3][O:4]S(O)(=O)=O", "numbered_atoms": "1 is the centre, 2 leaves it, and 3 or an atom like it attacks, and parts from 4. Protons on N, O, S and halogens are free to move, so the names are of the starting forms.", "total_charge": 0, "method": {"search": "A learned potential (OrbMol-v2), with a correction for the solvent that we fitted to DFT, searched at random for the complexes, intermediates and saddles, with protons passing directly or by way of the other molecules. It kept only paths on which the named etchant breaks the named bond, though a water may bind the centre too, and which leave the cluster's other bonds whole. So an attack by another of the molecules, on another bond or on a capping group may be faster. Most of that search ran on a quicker network that we taught to copy the potential, which then refined the lowest. All structures are closed shells, so no path by way of radicals, or of the solid's own electrons and holes, was searched.", "structures_and_vibrations": "B3LYP-D4 in PySCF, in a C-PCM continuum of water with SMD's radii (but at least 2 Å for metals), then converged the lowest candidates, followed each saddle downhill to both its ends by relaxations in short steps, and gave the vibrations, by differences of its forces. Its basis is def2-SVP on H to F, and def2-TZVP on heavier atoms without the main groups' f functions, with diffuse functions on N, chalcogens and halogens. Every structure, vibration and energy here is from DFT or beyond. ", "energies": "Final energies are single points by PySCF, in the def2-TZVPD basis with density fitting, in SMD's continuum of water at 25 °C, with SMD18's radii for Br and I and at least 2 Å for each metal. Elements past Kr have def2's scalar-relativistic core potentials, and there is no other relativity, no spin–orbit coupling and no counterpoise correction. The second continuum is C-PCM, with 1.2 times the van der Waals radii (1.32 Å for H, and at least 2.4 Å for metals) and no surface tensions. The values in a vacuum are on the same structures. There most ions with two or more negative charges don't bind their last electrons, which only the basis holds in. CCSD(T) is a composite estimate of its basis limit in a vacuum, with ωB97M-V's solvation energy added: Hartree–Fock in quadruple zeta, MP2's correlation extrapolated from triple and quadruple zeta (both by PySCF), and Psi4's DLPNO-CCSD(T) less its local MP2 in triple zeta, with its normal cut-offs, but for a tight one on pairs and looser ones on triples. The bases are jun-cc-pV(n+d)Z for H, B to F and Al to Cl, cc-pwCVnZ for the d block, and aug-cc-pwCVnZ less its highest diffuse shell for the heavier p block, with core potentials from Cu on. The d block's outer cores and the heavier p block's d shells are correlated, and other cores are frozen. On 14 small reactions of ours, the local approximation was 0.014 eV (0.6% of their mean size) from canonical CCSD(T) on average, and at most 0.04 eV (3%), and bound every complex a little too weakly.", "charges_and_bond_orders": "Charges, Wiberg's bond orders (both in intrinsic atomic orbitals) and frontier levels are ωB97M-V's in SMD. Atoms are numbered by their lines in that point's own structure, and angles are in degrees.", "free_energies": "A free energy adds to each method's energy the zero-point and thermal terms of a rigid rotor and harmonic oscillator, with Grimme's free-rotor entropy for soft modes, at 1 mol/L. Each state is the lowest arrangement that was found for it, with no symmetry number or entropy of conformers, so values are for one bond. Changes of conformer and of hydrogen bonds, the moves of protons away from an intermediate's centre or within the reactants' and products' complexes, and a metal's uptake of water are all taken to be fast.", "barriers_and_rates": "The barrier is the largest rise in free energy along the path, from the separate reactants, their complex, or any intermediate that is reached before that rise's top. B3LYP-D4, with estimated thermal terms, judges which minima off the path are so reached. But where such a minimum seemed deep enough to raise the barrier, and its way in lay within about 30 kJ/mol of that top, ωB97M-V at 25 °C settles it for all methods. Every method's barrier is along the path that is lowest by ωB97M-V, which needn't be its own lowest. Rates are Eyring's, with no tunnelling or recrossing. The continuum is that of pure water at 25 °C at every temperature, which is a rough stand-in for a hot or concentrated bath, and its own entropy is counted in the energy. Bringing molecules together costs a gas's entropy here, so a barrier from the separate reactants probably grows too fast with temperature, by roughly 15 kJ/mol in 100 K, and these rates give no reliable activation energy."}, "known_errors": "These calculations missed their check against measurements, in every method. On 31 measured rates of molecules in water, ωB97M-V's barriers are 13 kJ/mol (17%) off on average, which is over a hundredfold in rate. It orders 49 of 53 clearly different pairs of molecules' rates rightly, but its differences are about as far off as the measured ones are large. Against 19 etch rates of Si, Ge and their compounds, each taken as one site's barrier, it's 27 kJ/mol (30%) off, and orders only 16 of 21 clear pairs rightly, so it doesn't predict selectivities. Its 22 activation energies are 30 kJ/mol (51%) too low on average. No molecule tested an oxidation, fluoride's attack on Si, or any bond of Si or Ge but Si–O, and nothing tested HfO₂, ZrO₂, a low-k film or any III–V compound but AlN. In our oxidations by peroxides, ωB97M-V is on average 14 kJ/mol (about 12% of the barrier) above CCSD(T) at 100 highest saddles whose O–O is over 1.7 Å, by up to 49, but on average level with it at 292 shorter ones. So a barrier with a long O–O is probably too high, and its choice between two mechanisms with unlike O–O lengths is unreliable. The products' complex is the lowest oxidised form that was found, which may lie further steps beyond the last saddle. In our own tests, three new searches in place of the one, with an earlier and less thorough way of following them up, moved 102 barriers by 4 kJ/mol (6%) on average, 13 of them by over 10, and by at most 26. Converging and vibrating the structures again in a triple-zeta basis on every atom moved 21 smaller cases' barriers by 1.2 kJ/mol (1.4%) on average, and by at most 4. The forces leave out the grid's response. Adding it, on a finer grid, moved 34 structures' free energies by 0.3 kJ/mol on average (0.4% of a typical barrier), and by at most 3.", "separate_reactants": {"about": "The zero of every level is the cluster alone at 1 mol/L, and the etchant together with its waters at 1 mol/L, each in the continuum. That leaves out the coming together of HSO₅⁻ and H₃O⁺ from a dilute bath, whose free energy is +20 kJ/mol by ωB97M-V at 1 mol/L, from three waters round each.", "cluster": {"centre": "Si2", "centre's_charge": 1.98, "centre's_neighbours": [{"atoms": "Si2–C1", "group": "CH₃, which leaves", "length_ang": 1.822, "bond_order": 0.84, "charge": -0.96}, {"atoms": "Si2–O3", "group": "OH", "length_ang": 1.622, "bond_order": 0.8, "charge": -0.91, "hydrogen_bonds_accepted": 0, "angle_from_the_leaving_atom": 112}, {"atoms": "Si2–F4", "group": "F", "length_ang": 1.613, "bond_order": 0.63, "charge": -0.59, "hydrogen_bonds_accepted": 0, "angle_from_the_leaving_atom": 112}, {"atoms": "Si2–F5", "group": "F", "length_ang": 1.613, "bond_order": 0.63, "charge": -0.59, "hydrogen_bonds_accepted": 0, "angle_from_the_leaving_atom": 112}], "highest_filled_eV": -12.235, "lowest_empty_eV": 0.772}, "etchant_with_its_waters": {"molecules": "HSO₅⁻ + H₃O⁺ + 2 H₂O", "highest_filled_eV": -10.793}}, "mechanism": "oxidation in several steps", "lowest_path_found": [{"point": "the reactants' complex", "molecules": "HSO₅⁻ + SiCH₄OF₂ + H₃O⁺ + 2 H₂O", "free_energy_at_25_C_kJ_per_mol": {"ωB97M-V": 19.1, "PBE0-D3(BJ)": 14.5, "r²SCAN-D4": 14.5, "LC-ωPBE-D3(BJ)": 19.7, "ωB97M-V in C-PCM": 16.9}, "energy_without_thermal_terms_by_ωB97M-V_kJ_per_mol": -33.8, "centre": "Si2", "centre's_charge": 1.96, "centre's_neighbours": [{"atoms": "Si2–C5", "group": "CH₃, which leaves", "length_ang": 1.822, "bond_order": 0.84, "charge": -0.95}, {"atoms": "Si2–O1", "group": "OH", "length_ang": 1.62, "bond_order": 0.79, "charge": -0.89, "hydrogen_bonds_accepted": 1, "angle_from_the_leaving_atom": 113}, {"atoms": "Si2–F3", "group": "F", "length_ang": 1.621, "bond_order": 0.61, "charge": -0.57, "hydrogen_bonds_accepted": 1, "angle_from_the_leaving_atom": 110}, {"atoms": "Si2–F4", "group": "F", "length_ang": 1.609, "bond_order": 0.64, "charge": -0.58, "hydrogen_bonds_accepted": 0, "angle_from_the_leaving_atom": 112}], "imaginary_modes_counted_as_real_per_cm": ["14i"]}, {"point": "saddle 1", "what": "Between the two ends of its descents, Si2–O6 forms, H20 moves from O12 to O1 and H23 moves from O6 to O13.", "unstable_mode_per_cm": "196i", "that_mode_mostly_changes": ["O12–H20", "O1–H20"], "free_energy_at_25_C_kJ_per_mol": {"ωB97M-V": 61.5, "PBE0-D3(BJ)": 58.9, "r²SCAN-D4": 49.4, "LC-ωPBE-D3(BJ)": 59.8, "ωB97M-V in C-PCM": 59.9}, "energy_without_thermal_terms_by_ωB97M-V_kJ_per_mol": 21.0, "centre": "Si2", "centre's_charge": 1.91, "centre's_neighbours": [{"atoms": "Si2–C5", "group": "CH₃, which leaves", "length_ang": 1.841, "bond_order": 0.82, "charge": -0.94}, {"atoms": "Si2–O1", "group": "OH₂", "length_ang": 1.69, "bond_order": 0.63, "charge": -0.76, "hydrogen_bonds_accepted": 0, "angle_from_the_leaving_atom": 122}, {"atoms": "Si2–F3", "group": "F", "length_ang": 1.649, "bond_order": 0.57, "charge": -0.62, "hydrogen_bonds_accepted": 0, "angle_from_the_leaving_atom": 100}, {"atoms": "Si2–F4", "group": "F", "length_ang": 1.617, "bond_order": 0.64, "charge": -0.58, "hydrogen_bonds_accepted": 0, "angle_from_the_leaving_atom": 121}, {"atoms": "Si2–O6", "group": "OH(O)", "length_ang": 2.116, "bond_order": 0.27, "charge": -0.4, "hydrogen_bonds_accepted": 0, "angle_from_the_leaving_atom": 85}], "other_changing_bonds": [{"atoms": "O1–H20", "length_ang": 1.157, "bond_order": 0.45}, {"atoms": "O6–H23", "length_ang": 1.092, "bond_order": 0.55}, {"atoms": "O12–H20", "length_ang": 1.257, "bond_order": 0.37}, {"atoms": "O13–H23", "length_ang": 1.366, "bond_order": 0.29}]}, {"point": "intermediate 1", "what": "an adduct", "molecules": "SiCH₅SO₆F₂⁻ + H₃O⁺ + 2 H₂O", "free_energy_at_25_C_kJ_per_mol": {"ωB97M-V": 61.1, "PBE0-D3(BJ)": 58.4, "r²SCAN-D4": 48.9, "LC-ωPBE-D3(BJ)": 59.2, "ωB97M-V in C-PCM": 63.8}, "energy_without_thermal_terms_by_ωB97M-V_kJ_per_mol": 10.3, "centre": "Si2", "centre's_charge": 1.9, "centre's_neighbours": [{"atoms": "Si2–C5", "group": "CH₃, which leaves", "length_ang": 1.857, "bond_order": 0.79, "charge": -0.93}, {"atoms": "Si2–O1", "group": "OH₂", "length_ang": 1.734, "bond_order": 0.57, "charge": -0.71, "hydrogen_bonds_accepted": 0, "angle_from_the_leaving_atom": 123}, {"atoms": "Si2–F3", "group": "F", "length_ang": 1.681, "bond_order": 0.53, "charge": -0.64, "hydrogen_bonds_accepted": 0, "angle_from_the_leaving_atom": 95}, {"atoms": "Si2–F4", "group": "F", "length_ang": 1.634, "bond_order": 0.62, "charge": -0.59, "hydrogen_bonds_accepted": 0, "angle_from_the_leaving_atom": 123}, {"atoms": "Si2–O6", "group": "O(O)", "length_ang": 1.849, "bond_order": 0.46, "charge": -0.5, "hydrogen_bonds_accepted": 1, "angle_from_the_leaving_atom": 88}], "imaginary_modes_counted_as_real_per_cm": ["39i"]}, {"point": "saddle 2", "what": "Between the two ends of its descents, C5–O6 forms, Si2–C5 breaks, O6–O7 breaks, H15 moves from O1 to O10 and H26 moves from O13 to O14.", "unstable_mode_per_cm": "560i", "that_mode_mostly_changes": ["O6–O7", "C5–O6"], "free_energy_at_25_C_kJ_per_mol": {"ωB97M-V": 153.9, "PBE0-D3(BJ)": 123.2, "r²SCAN-D4": 80.2, "LC-ωPBE-D3(BJ)": 171.2, "ωB97M-V in C-PCM": 160.3}, "energy_without_thermal_terms_by_ωB97M-V_kJ_per_mol": 112.0, "centre": "Si2", "centre's_charge": 1.97, "centre's_neighbours": [{"atoms": "Si2–C5", "group": "CH₃, which leaves", "length_ang": 2.004, "bond_order": 0.5, "charge": -0.74}, {"atoms": "Si2–O1", "group": "OH₂", "length_ang": 1.701, "bond_order": 0.6, "charge": -0.74, "hydrogen_bonds_accepted": 0, "angle_from_the_leaving_atom": 127}, {"atoms": "Si2–F3", "group": "F", "length_ang": 1.645, "bond_order": 0.57, "charge": -0.61, "hydrogen_bonds_accepted": 0, "angle_from_the_leaving_atom": 91}, {"atoms": "Si2–F4", "group": "F", "length_ang": 1.62, "bond_order": 0.63, "charge": -0.58, "hydrogen_bonds_accepted": 0, "angle_from_the_leaving_atom": 122}, {"atoms": "Si2–O6", "group": "O(O)", "length_ang": 1.682, "bond_order": 0.61, "charge": -0.53, "hydrogen_bonds_accepted": 1, "angle_from_the_leaving_atom": 70}], "other_changing_bonds": [{"atoms": "O1–H15", "length_ang": 1.041, "bond_order": 0.6}, {"atoms": "C5–O6", "length_ang": 2.142, "bond_order": 0.35}, {"atoms": "O6–O7", "length_ang": 1.838, "bond_order": 0.49}, {"atoms": "O10–H15", "length_ang": 1.467, "bond_order": 0.21}, {"atoms": "O13–H26", "length_ang": 1.136, "bond_order": 0.49}, {"atoms": "O14–H26", "length_ang": 1.296, "bond_order": 0.34}]}, {"point": "the products' complex", "molecules": "CH₃SO₄⁻ + SiH₂O₂F₂ + H₃O⁺ + 2 H₂O", "free_energy_at_25_C_kJ_per_mol": {"ωB97M-V": -314.7, "PBE0-D3(BJ)": -314.5, "r²SCAN-D4": -311.8, "LC-ωPBE-D3(BJ)": -316.4, "ωB97M-V in C-PCM": -317.1}, "energy_without_thermal_terms_by_ωB97M-V_kJ_per_mol": -381.1, "centre": "Si2", "centre's_charge": 2.06, "centre's_neighbours": [{"atoms": "Si2–C5", "group": "CH₃(O), which leaves", "length_ang": 3.889, "bond_order": 0, "charge": -0.23}, {"atoms": "Si2–O1", "group": "OH", "length_ang": 1.598, "bond_order": 0.83, "charge": -0.93, "hydrogen_bonds_accepted": 0}, {"atoms": "Si2–F3", "group": "F", "length_ang": 1.598, "bond_order": 0.64, "charge": -0.58, "hydrogen_bonds_accepted": 0}, {"atoms": "Si2–F4", "group": "F", "length_ang": 1.598, "bond_order": 0.64, "charge": -0.58, "hydrogen_bonds_accepted": 0}, {"atoms": "Si2–O6", "group": "OH", "length_ang": 1.617, "bond_order": 0.77, "charge": -0.9, "hydrogen_bonds_accepted": 1}]}], "barrier": {"at_25_C_kJ_per_mol": {"ωB97M-V": 153.9, "PBE0-D3(BJ)": 123.2, "r²SCAN-D4": 80.2, "LC-ωPBE-D3(BJ)": 171.2, "ωB97M-V in C-PCM": 160.3}, "range_over_the_methods_kJ_per_mol": 91.0, "that_range_as_percent_of_ωB97M-V's_barrier": 59, "by_ωB97M-V_it_runs": "from the separate reactants to saddle 2", "its_parts_by_ωB97M-V_kJ_per_mol": {"energy_in_a_vacuum": 128.4, "the_continuum": -16.3, "zero_point_energy": -8.8, "thermal_enthalpy": 0.4, "minus_T_times_entropy": 50.3}, "the_same_rise_by_the_structures'_B3LYP-D4_kJ_per_mol": 116.1}, "rates": [{"celsius": 25, "barrier_by_ωB97M-V_kJ_per_mol": 153.9, "log10_of_the_rate_per_second_with_1_mol_per_L_of_etchant_with_its_parts_together": {"ωB97M-V": -14.2, "PBE0-D3(BJ)": -8.8, "r²SCAN-D4": -1.3, "LC-ωPBE-D3(BJ)": -17.2, "ωB97M-V in C-PCM": -15.3}}, {"celsius": 80, "barrier_by_ωB97M-V_kJ_per_mol": 164.1, "log10_of_the_rate_per_second_with_1_mol_per_L_of_etchant_with_its_parts_together": {"ωB97M-V": -11.4, "PBE0-D3(BJ)": -6.9, "r²SCAN-D4": -0.5, "LC-ωPBE-D3(BJ)": -14.0, "ωB97M-V in C-PCM": -12.4}}, {"celsius": 130, "barrier_by_ωB97M-V_kJ_per_mol": 173.5, "log10_of_the_rate_per_second_with_1_mol_per_L_of_etchant_with_its_parts_together": {"ωB97M-V": -9.6, "PBE0-D3(BJ)": -5.6, "r²SCAN-D4": 0.0, "LC-ωPBE-D3(BJ)": -11.8, "ωB97M-V in C-PCM": -10.4}}], "net_reaction": {"about": "That bond's reaction with the neutral reagent, between separate molecules in the continuum with no explicit water, each at 1 mol/L but for water, which is pure. The path's own products may differ from these, as by taking up water. Against eight measured equilibria, ωB97M-V's net reactions are 28 kJ/mol (109%) too favourable for the four in which HF replaces a borate's OH, and 6 (47%) off on average for the rest.", "smiles": "C[Si](O)(F)F + O=S(=O)(O)OO >> CO[Si](O)(F)F + O=S(=O)(O)O", "free_energy_at_25_C_kJ_per_mol": {"ωB97M-V": -337.3, "PBE0-D3(BJ)": -330.9, "r²SCAN-D4": -326.8, "LC-ωPBE-D3(BJ)": -339.5, "CCSD(T)": -346.1, "ωB97M-V in C-PCM": -338.8}, "energy_without_thermal_terms_by_ωB97M-V_kJ_per_mol": -342.7}, "other_saddles_or_held_points": {"about": "These are the structures' own B3LYP-D4 energies, with no thermal terms, above the reactants' complex. None is on the paths above.", "list": [{"between": ["the reactants' complex", "an adduct"], "is_a_saddle": true, "energy_kJ_per_mol": 64.3, "changing_bonds_ang": ["Si–O 2.03", "O–H 1.19", "O–H 1.24"]}, {"between": ["the products' complex", "an adduct"], "is_a_saddle": true, "energy_kJ_per_mol": 108.3, "changing_bonds_ang": ["Si–C 2.00", "C–O 2.15", "O–O 1.80", "O–H 1.44", "O–H 1.06"]}, {"between": ["the reactants' complex", "the products' complex"], "is_a_saddle": true, "energy_kJ_per_mol": 122.1, "changing_bonds_ang": ["Si–C 2.00", "C–O 2.17", "O–O 1.81", "O–H 1.46", "O–H 1.05"]}]}, "starts_in_the_search": 8333, "doubts": ["Some of these results are doubtful; see the notes after them."], "series": ["Si–CH₃, with OH or F on the centre, in which what changes is the number of F groups on the centre", "Si(OH)F₂–CH₃ with each etchant"], "structures_ang": {"the separate cluster": ["C -0.295 -0.477 1.139", "Si 0.006 0.411 -0.424", "O 0.866 -0.481 -1.469", "F 0.760 1.815 -0.174", "F -1.375 0.869 -1.122", "H -0.881 0.151 1.828", "H 0.661 -0.735 1.622", "H -0.852 -1.408 0.948", "H 1.111 -0.146 -2.347"], "the reactants' complex": ["O -0.659 -0.255 1.593", "Si 0.398 0.922 1.940", "F 1.479 1.043 0.739", "F -0.360 2.340 1.897", "C 1.269 0.653 3.518", "O -0.579 1.879 -2.521", "O -1.149 1.513 -1.251", "S -2.474 0.539 -1.458", "O -2.730 0.246 -0.054", "O -2.020 -0.608 -2.239", "O -3.486 1.322 -2.121", "O 0.390 -2.593 0.532", "O 1.652 0.404 -2.023", "O 0.293 -1.799 -1.863", "H -1.436 -0.097 0.997", "H 2.013 1.447 3.688", "H 0.553 0.653 4.354", "H 1.788 -0.318 3.502", "H 2.474 0.458 -2.536", "H -0.161 -3.376 0.693", "H 0.339 -2.158 -0.883", "H -0.035 -1.857 1.028", "H 1.872 0.686 -1.115", "H 0.278 1.372 -2.483", "H 0.916 -1.001 -1.937", "H -0.627 -1.418 -1.997"], "saddle 1": ["O 1.615 1.137 -0.294", "Si 0.154 1.746 0.298", "F 0.751 3.278 0.422", "F -0.048 1.531 1.888", "C -1.293 2.060 -0.797", "O -0.430 -0.285 0.190", "O 0.305 -1.178 1.049", "S 1.143 -2.269 0.099", "O 0.149 -3.026 -0.635", "O 1.970 -1.422 -0.761", "O 1.851 -2.984 1.130", "O 3.644 2.374 -0.715", "O -2.745 -0.946 0.676", "O -2.419 -3.576 0.412", "H 1.765 0.175 -0.533", "H -1.806 1.162 -1.164", "H -2.017 2.681 -0.244", "H -0.946 2.647 -1.663", "H -1.527 -3.533 0.010", "H 2.570 1.763 -0.481", "H 3.492 3.099 -1.347", "H 3.984 2.791 0.096", "H -1.467 -0.541 0.414", "H -2.985 -0.737 1.593", "H -2.980 -4.002 -0.255", "H -2.728 -1.945 0.612"], "intermediate 1": ["O 1.640 1.106 -0.332", "Si 0.081 1.572 0.268", "F 0.669 3.142 0.388", "F -0.076 1.463 1.891", "C -1.341 2.003 -0.846", "O -0.409 -0.204 0.120", "O 0.358 -1.111 0.961", "S 1.145 -2.216 0.013", "O 0.127 -2.949 -0.720", "O 1.999 -1.412 -0.864", "O 1.841 -2.964 1.031", "O 3.653 2.546 -0.681", "O -2.766 -1.038 0.630", "O -2.408 -3.464 0.214", "H 1.854 0.161 -0.604", "H -1.947 1.148 -1.173", "H -1.994 2.718 -0.320", "H -0.946 2.517 -1.737", "H -2.407 -4.006 1.020", "H 2.458 1.752 -0.460", "H 3.496 3.249 -1.334", "H 3.926 3.009 0.129", "H -1.838 -0.635 0.430", "H -2.975 -0.855 1.564", "H -1.471 -3.441 -0.095", "H -2.669 -2.092 0.506"], "saddle 2": ["O 1.838 0.939 -0.240", "Si 0.334 1.567 0.248", "F 0.767 3.104 -0.146", "F 0.314 1.827 1.847", "C -1.315 1.722 -0.879", "O -0.463 0.086 0.211", "O 0.315 -1.218 1.247", "S 0.979 -2.268 0.317", "O -0.049 -2.853 -0.555", "O 1.993 -1.547 -0.496", "O 1.584 -3.237 1.220", "O 3.907 2.215 -0.794", "O -2.745 -0.816 1.201", "O -2.534 -3.092 0.381", "H 1.966 -0.087 -0.364", "H -0.844 2.008 -1.832", "H -2.064 0.945 -1.053", "H -1.776 2.572 -0.349", "H -1.612 -3.089 -0.004", "H 2.695 1.506 -0.470", "H 3.778 2.815 -1.548", "H 4.189 2.786 -0.060", "H -1.909 -0.375 0.867", "H -3.497 -0.348 0.797", "H -3.138 -3.283 -0.356", "H -2.711 -1.881 0.808"], "the products' complex": ["O 1.868 1.472 0.732", "Si 1.504 0.507 1.953", "F 1.143 1.442 3.197", "F 2.763 -0.343 2.451", "C -1.993 1.867 0.931", "O 0.345 -0.588 1.685", "O -1.788 0.542 0.381", "S -2.120 0.321 -1.197", "O -3.520 0.634 -1.372", "O -1.794 -1.095 -1.356", "O -1.217 1.210 -1.922", "O 0.702 -1.894 -1.710", "O 1.467 0.608 -1.742", "O 1.285 -2.932 0.513", "H 1.780 1.162 -0.215", "H -1.294 2.577 0.468", "H -1.787 1.774 2.004", "H -3.033 2.182 0.774", "H -0.465 -0.315 1.191", "H 0.891 -2.256 1.107", "H 0.559 0.950 -1.926", "H -0.272 -1.660 -1.619", "H 2.041 0.948 -2.447", "H 1.166 -0.995 -1.751", "H 0.797 -3.754 0.683", "H 0.972 -2.363 -0.815"]}, "notes_on_the_results": {"doubts": ["The structures' own method gives a barrier 38 kJ/mol lower, so ωB97M-V's own saddle may lie elsewhere."]}, "run_times": ["search by a learned potential (OrbMol-v2) plus a model of solvation (26 atoms): 742 s on 32 vCPUs (AMD EPYC).", "convergence of saddles, with the descents to their ends, by B3LYP-D4 in C-PCM water, in PySCF, 5 runs (26 atoms): 816 to 1,316 s each on 8 vCPUs (AMD EPYC, Intel Xeon).", "relaxation of the lowest candidates by B3LYP-D4 in C-PCM water, in PySCF, 4 runs (17 to 26 atoms): 199 to 621 s each on 8 vCPUs (AMD EPYC, Intel Xeon).", "vibrations by B3LYP-D4 in C-PCM water, in PySCF, 5 runs (26 atoms): 442 to 811 s each on 32 vCPUs (AMD EPYC).", "def2-TZVPD single points in PySCF, in four functionals in SMD water, and in ωB97M-V also in C-PCM and a vacuum, 7 runs (26 atoms): 645 to 864 s each on 8 vCPUs (AMD EPYC, Intel Xeon).", "search by a learned potential (OrbMol-v2) plus a model of solvation, 4 runs (7 to 10 atoms): 141 to 208 s each on 4 vCPUs (AMD EPYC, Intel Xeon).", "relaxation of the lowest candidates by B3LYP-D4 in C-PCM water, in PySCF, 4 runs (7 to 10 atoms): 51 to 106 s each on 4 vCPUs (AMD EPYC, Intel Xeon).", "vibrations by B3LYP-D4 in C-PCM water, in PySCF, 4 runs (7 to 10 atoms): 86 to 151 s each on 4 vCPUs (AMD EPYC, Intel Xeon).", "search by a learned potential (OrbMol-v2) plus a model of solvation (17 atoms): 750 s on 16 vCPUs (AMD EPYC).", "vibrations by B3LYP-D4 in C-PCM water, in PySCF (17 atoms): 281 s on 16 vCPUs (AMD EPYC).", "def2-TZVPD single points in PySCF, in four functionals in SMD water, and in ωB97M-V also in C-PCM and a vacuum, 5 runs (7 to 17 atoms): 79 to 347 s each on 4 vCPUs (AMD EPYC, Intel Xeon)."]}